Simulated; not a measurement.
{"formula": "SrMnBi2", "space_group": "I4/mmm", "property": "altermagnetism and spin splitting", "method": {"name": "r²SCAN+rVV10", "program": "dft", "known_error": "Its classing of a given order agreed with a second analysis for all 137 antiferromagnets in our tests, so it is as sure as the calculated order and structure."}, "notes": ["In the calculated order, spins are opposed in all of the Mn–Mn pairs at 3.21 Å and in none at 4.54 Å. The real crystal's pattern can be another.", "The values leave out spin–orbit coupling.", "The remaining notes are on the crystal's structure and ground state.", "A real form can lie above another if it is made at high pressure or temperature. DFT can also misrank two forms, as r²SCAN puts rutile above anatase, and hcp Co above bcc.", "r²SCAN+rVV10 can give a metal moments that are too large, or that the real one lacks, and can choose the wrong order."], "caution": "The crystal's structure or ground state is in some doubt; see the notes after the results.", "structure": {"cell": {"a": 4.54, "c": 23.213}, "sites": [["Sr", "4e", 0, 0, 0.1147], ["Mn", "4d", 0, 0.5, 0.25], ["Bi", "4c", 0, 0.5, 0], ["Bi", "4e", 0, 0, 0.3243]], "relaxed_in": "r²SCAN+rVV10", "starting_structure": "a measured one from the Crystallography Open Database"}, "values": {"is_altermagnet": false, "largest_spin_moment_within_a_sphere_μB": 4.27}, "measured": ["Measured: ordered moment 3.75 μB (for Mn, at 10 K, by neutron diffraction, on a single crystal)."], "ground_state": {"method": "r²SCAN+rVV10", "program": "dft", "energy_above_hull_meV_per_atom": 12, "magnetic_order": "antiferromagnetic"}, "notes_on_the_results": {"notes": ["It isn't an altermagnet, since an inversion takes one spin's atoms to the other's, which makes the two spins' bands the same at every k-point. None of the orders that were searched is one.", "The remaining notes are on the crystal's structure and ground state.", "The crystal lies 12 meV per atom above another structure of this formula, one from the Materials Project in space group I4/mmm too but with its atoms arranged differently."]}}